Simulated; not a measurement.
{"formula": "Si2O3Cl2", "space_group": "R-3", "property": "spin–orbit splittings at the band edges", "method": {"name": "r²SCAN with spin–orbit coupling", "program": "dft", "known_error": "In our tests on 11 semiconductors with no atom heavier than tellurium, r²SCAN's split-off energies were typically 5% under the measured ones (in Carrier and Wei, arXiv:cond-mat/0403409), while its gaps are usually too narrow, and its spin splittings have had only one test against measurement (Sakano et al., arXiv:1205.3005)."}, "notes": ["The bands, and so the gap, were made self-consistent with spin–orbit coupling, with no atom moved.", "The crystal has an inversion, which with time reversal keeps every level twofold, so no band's spins are split.", "The remaining notes are on the crystal's structure and ground state.", "In a crystal of molecules, the gap in r²SCAN+rVV10 was typically 35 to 45% narrower than by G₀W₀ in our tests."], "structure": {"cell": {"a": 12.051, "c": 12.856}, "sites": [["Si", "6c", 0, 0, 0.2093], ["Si", "18f", 0.0077, 0.2135, 0.0694], ["O", "18f", 0.0049, 0.1287, 0.1674], ["O", "18f", 0.0807, 0.5458, 0.6646], ["Cl", "6c", 0, 0, 0.3653], ["Cl", "18f", 0.0256, 0.3164, 0.4533]], "relaxed_in": "r²SCAN+rVV10", "starting_structure": "a measured one from the Crystallography Open Database"}, "values": {"r²SCAN_gap_without_the_coupling_eV": 6.37, "r²SCAN_gap_with_the_coupling_eV": 6.36, "valence_top_at": "Γ", "conduction_bottom_at": "Γ", "valence_spin_splitting_meV": 0, "valence_spin_splitting_coefficient_α_eV_Å": 0, "conduction_spin_splitting_meV": 0, "conduction_spin_splitting_coefficient_α_eV_Å": 0}, "ground_state": {"method": "r²SCAN+rVV10", "program": "dft", "energy_above_hull_meV_per_atom": 34, "magnetic_order": "none"}, "notes_on_the_results": {"notes": ["Without the coupling, neither edge is a threefold level that lies clear of the other bands, so no split-off energy is given.", "The remaining notes are on the crystal's structure and ground state.", "Its volume ends 5% smaller than in the measured structure from which it began. The calculation leaves out thermal and zero-point expansion."]}, "run_times": {"this_property": ["r²SCAN single point (28 atoms, 3×3×3 k-mesh): 10 s on 4 vCPUs (AMD EPYC).", "r²SCAN single point (28 atoms, 81 k-points): 8 s on 16 vCPUs (AMD EPYC).", "r²SCAN single point with band energies (28 atoms, 3×3×3 k-mesh, bands at 47 k-points): 9 s on 16 vCPUs (AMD EPYC).", "r²SCAN single point with band energies (28 atoms, 3×3×3 k-mesh, bands at 3 k-points): 11 s on 4 vCPUs (AMD EPYC).", "r²SCAN+SOC single point with band energies (28 atoms, 3×3×3 k-mesh, with a search for the band edges over many further k-points): 17 s on 16 vCPUs (AMD EPYC).", "Together these used 10 vCPU-minutes."]}}